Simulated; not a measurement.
{"material": "WP₂ on AlN(000-1)", "family": "contacts to nitride semiconductors", "design": {"semiconductor": "AlN", "face": "(000-1)", "contact": "WP2"}, "name": "WP₂ on AlN(000-1)", "semiconductor": "AlN", "semiconductor_face": "(000-1)", "contact": "WP2", "contact_structure": "relaxed from COD 1537273", "contact_space_group": "Cmc2_1", "spin": "none, so any magnetic order is left out", "terminating_element": null, "segregated_element": null, "method": "Periodic cells of alternating semiconductor and contact, each with two interfaces and its own orientation of the contact, which takes the strain. The learned potential PET-MAD chose each cell's endings and arrangement. Our DFT code then relaxed all but the semiconductor's middle in r²SCAN (PAW, 480 eV). A barrier joins r²SCAN's Fermi level to the bulk's HSE06 band edges through the electrostatic potential in that middle, with spin–orbit coupling in the valence edge. It is the named face's, and the interface energy is the mean of that face's and the opposite one's. The interface energy is against the bulk semiconductor and the strained contact, whose strain energy is the learned potential's, at the chemical potentials given, which are in the middle of any range that is left free, and against the pure element for any added atoms. That with no reservoir has each cell at the potentials that favour it least, of those that the two crystals allow. A relaxation has settled once its forces are under 0.12 eV/Å and the next step promises under 0.03 eV, or once they are under 0.35 eV/Å and two steps have gained under 0.03 eV.", "check_against_measurements": {"summary": "This method failed its comparison with measurements on such contacts. Against published electron barriers of 13 contacts on GaN and AlN, it was 1.16 eV off (root mean square), though studies of n-type and p-type layers differ by more than that among themselves. Within one study, the difference between two contacts was 1.00 eV off, which is worse than the 0.42 eV of predicting none. AlGaN₂, BN, most compounds and interface energies are unchecked. That comparison came before the search was made to favour stoichiometric faces, and a rerun of most of its cases was still worse than predicting none. The calculated gaps of GaN and AlN are 3.15 and 5.61 eV, against a measured 3.43 (Liu et al., MRS Proceedings) and 6.02 (Physical Review B 82, 075208, 2010). So these values are this method's, and aren't known to be a real contact's.", "properties": {}}, "notes": ["with one cell, the barrier is that of the arrangement found, and another search could give a different one", "on this polar face the barrier is rough, as the potential's slope in the semiconductor's middle is followed in a straight line to the face", "every interface is clean and at 0 K; the search lets the outer 3 to 4 Å of each crystal mix, which for a reactive metal can take up most or all of the contact, as that may be only 11 Å thick", "the search is short and can miss the lowest arrangement, and the barriers have no image lowering or band bending", "the k-mesh is shifted to leave out the zone's centre, so states at a band's very edge aren't sampled; a negative barrier means that the Fermi level lies in the band, and its size is rough", "VASP supplied the band edges' small steps from the k-mesh to the true extrema, and the spin–orbit shift", "in choosing the cells, any more or less N than a stoichiometric face has was priced at whichever end of the semiconductor's range of chemical potentials favours it least", "the search could add or remove outer atoms, so the element that meets the contact needn't be the one that usually ends this face"], "electron_barrier_eV": 2.38, "hole_barrier_eV": 3.23, "hse06_band_gap_eV": 5.61, "interface_energy_J_per_m2": 2.45, "interface_energy_with_no_reservoir_J_per_m2": 2.48, "values_are": "means over the cells", "cells_without_a_result": 0, "barrier_standard_error_eV": 0.27, "barrier_standard_error_is": "from the 0.27 eV by which such a contact's cells usually scatter", "chemical_potentials_against_the_elements_eV": {"Al": -1.63, "N": -1.63, "W": -0.61, "P": -0.3}, "cells": [{"contact_face": "(001)", "contact_strains_percent": [-2.4, -3.7], "area_angstrom2": 66.8, "formula": "Al72N72P51W25", "electron_barrier_eV": 2.38, "hole_barrier_eV": 3.23, "interface_energy_J_per_m2": 2.45, "rough_electron_barrier_at_the_opposite_face_eV": 2.19, "k_mesh": [4, 4, 1], "largest_force_eV_per_angstrom": 0.059, "relaxation_settled": true, "thickest_mixed_layer_angstrom": 0.0, "contact_atoms": 76, "contact_atoms_over_3.6_angstrom_from_the_semiconductors": 56, "structure_from_the_learned_potential": {"lattice_angstrom": [[6.212, 0.0, 0.0], [0.0, 10.759, 0.0], [0.273, -2.07, 39.438]], "species": ["P", "P", "P", "P", "W", "W", "W", "W", "W", "P", "P", "P", "P", "P", "P", "P", "Al", "Al", "Al", "Al", "Al", "Al", "Al", "Al", "N", "N", "N", "N", "N", "N", "N", "N", "Al", "Al", "Al", "Al", "Al", "Al", "Al", "Al", "N", "N", "N", "N", "N", "N", "N", "N", "Al", "Al", "Al", "Al", "Al", "Al", "Al", "Al", "N", "N", "N", "N", "N", "N", "N", "N", "Al", "Al", "Al", "Al", "Al", "Al", "Al", "Al", "N", "N", "N", "N", "N", "N", "N", "N", "Al", "Al", "Al", "Al", "Al", "Al", "Al", "Al", "N", "N", "N", "N", "N", "N", "N", "N", "Al", "Al", "Al", "Al", "Al", "Al", "Al", "Al", "N", "N", "N", "N", "N", "N", "N", "N", "Al", "Al", "Al", "Al", "Al", "Al", "Al", "Al", "N", "N", "N", "N", "N", "N", "N", "N", "Al", "Al", "Al", "Al", "Al", "Al", "Al", "Al", "N", "N", "N", "N", "N", "N", "N", "N", "Al", "Al", "Al", "Al", "Al", "Al", "Al", "Al", "N", "N", "N", "N", "N", "N", "N", "N", "P", "P", "P", "P", "W", "W", "W", "W", "P", "P", "P", "P", "P", "P", "P", "P", "W", "W", "W", "W", "P", "P", "P", "P", "P", "P", "P", "P", "W", "W", "W", "W", "P", "P", "P", "P", "P", "P", "P", "P", "W", "W", "W", "W", "P", "P", "P", "P", "P", "P", "P", "P", "W", "W", "W", "W", "P", "P", "P", "P"], "cartesian_positions_angstrom": [[5.058, 0.827, -14.952], [2.052, 0.916, -14.93], [3.697, 6.388, -14.699], [0.468, 6.462, -14.598], [5.143, 8.319, -14.448], [2.189, 8.222, -14.369], [0.43, 2.632, -14.315], [3.621, 2.678, -14.314], [3.335, 10.717, -13.072], [3.946, 4.853, -13.06], [0.014, 4.863, -13.015], [2.04, 2.096, -12.523], [1.286, 9.391, -12.456], [3.807, 8.312, -12.493], [5.119, 2.026, -12.461], [5.585, 10.627, -12.158], [3.177, 5.361, -10.393], [0.064, 5.355, -10.39], [3.084, 0.005, -10.322], [1.503, 8.187, -10.249], [1.624, 2.628, -10.23], [4.564, 8.084, -10.18], [4.719, 2.651, -10.156], [6.127, 10.742, -9.91], [1.606, 6.309, -9.889], [4.711, 6.249, -9.802], [3.16, 3.606, -9.726], [0.073, 3.594, -9.722], [1.534, 0.862, -9.603], [3.052, 9.0, -9.592], [6.133, 8.903, -9.57], [4.568, 0.917, -9.51], [1.572, 6.285, -7.83], [4.673, 6.264, -7.8], [3.125, 3.6, -7.769], [0.032, 3.597, -7.767], [1.566, 0.89, -7.696], [3.083, 8.979, -7.7], [6.185, 8.927, -7.668], [4.613, 0.907, -7.64], [3.112, 5.391, -7.239], [0.025, 5.394, -7.239], [1.576, 2.701, -7.191], [1.544, 8.041, -7.176], [4.679, 2.727, -7.177], [4.627, 8.034, -7.17], [6.2, 10.75, -7.173], [3.086, 10.75, -7.096], [0.01, 5.385, -5.289], [1.552, 8.052, -5.258], [-0.002, -0.002, -5.248], [1.561, 2.699, -5.264], [3.108, 5.384, -5.289], [4.647, 8.052, -5.255], [3.097, 10.754, -5.215], [4.667, 2.71, -5.256], [4.663, 6.262, -4.7], [6.206, 8.958, -4.699], [4.659, 0.907, -4.691], [6.221, 3.597, -4.699], [1.558, 6.266, -4.696], [3.099, 8.953, -4.68], [1.543, 0.905, -4.682], [3.109, 3.596, -4.698], [4.659, 6.276, -2.781], [6.212, 8.966, -2.781], [4.659, 0.897, -2.781], [6.212, 3.586, -2.781], [1.553, 6.276, -2.781], [3.106, 8.966, -2.781], [1.553, 0.897, -2.781], [3.106, 3.586, -2.781], [0.0, 5.38, -2.193], [1.553, 8.069, -2.193], [0.0, 0.0, -2.193], [1.553, 2.69, -2.193], [3.106, 5.38, -2.193], [4.659, 8.069, -2.193], [3.106, 10.759, -2.193], [4.659, 2.69, -2.193], [0.0, 5.38, -0.294], [1.553, 8.069, -0.294], [0.0, 0.0, -0.294], [1.553, 2.69, -0.294], [3.106, 5.38, -0.294], [4.659, 8.069, -0.294], [3.106, 10.759, -0.294], [4.659, 2.69, -0.294], [4.659, 6.276, 0.294], [6.212, 8.966, 0.294], [4.659, 0.897, 0.294], [6.212, 3.586, 0.294], [1.553, 6.276, 0.294], [3.106, 8.966, 0.294], [1.553, 0.897, 0.294], [3.106, 3.586, 0.294], [4.659, 6.276, 2.193], [6.212, 8.966, 2.193], [4.659, 0.897, 2.193], [6.212, 3.586, 2.193], [1.553, 6.276, 2.193], [3.106, 8.966, 2.193], [1.553, 0.897, 2.193], [3.106, 3.586, 2.193], [0.0, 5.38, 2.781], [1.553, 8.069, 2.781], [0.0, 0.0, 2.781], [1.553, 2.69, 2.781], [3.106, 5.38, 2.781], [4.659, 8.069, 2.781], [3.106, 10.759, 2.781], [4.659, 2.69, 2.781], [-0.008, 5.379, 4.672], [1.561, 8.071, 4.667], [0.011, -0.001, 4.672], [1.547, 2.691, 4.667], [3.097, 5.379, 4.672], [4.667, 8.071, 4.667], [3.117, 10.758, 4.672], [4.653, 2.691, 4.667], [4.648, 6.28, 5.28], [6.222, 8.962, 5.288], [4.67, 0.9, 5.28], [6.202, 3.583, 5.288], [1.542, 6.28, 5.28], [3.116, 8.962, 5.288], [1.565, 0.9, 5.28], [3.096, 3.583, 5.288], [1.528, 6.29, 7.158], [4.634, 6.289, 7.158], [1.578, 0.91, 7.158], [4.684, 0.91, 7.158], [3.071, 3.574, 7.172], [6.176, 3.574, 7.172], [3.141, 8.954, 7.172], [0.035, 8.954, 7.172], [3.142, 0.0, 7.76], [3.071, 5.38, 7.76], [0.036, 0.0, 7.76], [6.177, 5.38, 7.76], [1.595, 8.068, 7.823], [1.511, 2.689, 7.822], [4.617, 2.689, 7.822], [4.701, 8.068, 7.823], [3.231, 10.717, 9.607], [2.984, 5.337, 9.608], [0.125, 10.717, 9.607], [6.09, 5.337, 9.608], [1.466, 2.742, 9.727], [1.644, 8.12, 9.728], [4.572, 2.742, 9.727], [4.75, 8.121, 9.728], [1.685, 0.905, 10.22], [4.791, 0.905, 10.22], [1.423, 6.284, 10.222], [4.529, 6.284, 10.222], [2.985, 3.608, 10.325], [6.091, 3.608, 10.325], [3.229, 8.988, 10.324], [0.123, 8.988, 10.324], [1.91, 0.421, 11.871], [5.016, 0.421, 11.871], [4.305, 5.799, 11.874], [1.199, 5.799, 11.874], [3.553, 9.489, 12.503], [0.447, 9.489, 12.503], [2.66, 4.107, 12.506], [5.766, 4.107, 12.506], [3.974, 7.28, 13.392], [0.868, 7.28, 13.392], [2.234, 1.9, 13.395], [5.34, 1.9, 13.395], [5.228, 9.718, 14.35], [2.123, 9.718, 14.35], [4.085, 4.336, 14.356], [0.979, 4.336, 14.356], [5.542, 6.143, 14.981], [2.436, 6.144, 14.982], [0.668, 0.766, 14.985], [3.774, 0.766, 14.986], [3.916, 2.975, 16.007], [0.81, 2.975, 16.007], [5.398, 8.352, 15.993], [2.293, 8.351, 15.994], [3.943, 5.891, 16.904], [0.836, 5.892, 16.904], [5.373, 0.52, 16.906], [2.268, 0.52, 16.905], [3.842, 9.496, 17.523], [0.734, 9.498, 17.518], [5.473, 4.112, 17.546], [2.367, 4.114, 17.544], [3.896, 7.271, 18.538], [0.784, 7.275, 18.533], [5.421, 1.897, 18.549], [2.317, 1.899, 18.547], [3.904, 4.334, 19.478], [0.797, 4.335, 19.479], [5.414, 9.75, 19.446], [2.304, 9.751, 19.443], [3.863, 0.772, 20.082], [0.762, 0.771, 20.088], [5.455, 6.117, 20.069], [2.339, 6.116, 20.055], [3.88, 2.982, 21.164], [0.788, 2.985, 21.16], [5.438, 8.34, 21.053], [2.306, 8.34, 21.043], [3.881, 5.83, 21.99], [0.805, 5.849, 22.036], [5.425, 0.533, 22.004], [2.301, 0.548, 22.022], [3.858, 9.527, 22.503], [0.771, 9.495, 22.564], [5.454, 4.1, 22.741], [2.333, 4.081, 22.764], [3.88, 7.295, 23.53], [0.857, 7.317, 23.588], [5.428, 1.867, 23.665], [2.297, 1.87, 23.725]]}, "structure_relaxed_in_r2scan": {"lattice_angstrom": [[6.212, 0.0, 0.0], [0.0, 10.759, 0.0], [0.308, -1.999, 39.469]], "species": ["P", "P", "P", "P", "W", "W", "W", "W", "W", "P", "P", "P", "P", "P", "P", "P", "Al", "Al", "Al", "Al", "Al", "Al", "Al", "Al", "N", "N", "N", "N", "N", "N", "N", "N", "Al", "Al", "Al", "Al", "Al", "Al", "Al", "Al", "N", "N", "N", "N", "N", "N", "N", "N", "Al", "Al", "Al", "Al", "Al", "Al", "Al", "Al", "N", "N", "N", "N", "N", "N", "N", "N", "Al", "Al", "Al", "Al", "Al", "Al", "Al", "Al", "N", "N", "N", "N", "N", "N", "N", "N", "Al", "Al", "Al", "Al", "Al", "Al", "Al", "Al", "N", "N", "N", "N", "N", "N", "N", "N", "Al", "Al", "Al", "Al", "Al", "Al", "Al", "Al", "N", "N", "N", "N", "N", "N", "N", "N", "Al", "Al", "Al", "Al", "Al", "Al", "Al", "Al", "N", "N", "N", "N", "N", "N", "N", "N", "Al", "Al", "Al", "Al", "Al", "Al", "Al", "Al", "N", "N", "N", "N", "N", "N", "N", "N", "Al", "Al", "Al", "Al", "Al", "Al", "Al", "Al", "N", "N", "N", "N", "N", "N", "N", "N", "P", "P", "P", "P", "W", "W", "W", "W", "P", "P", "P", "P", "P", "P", "P", "P", "W", "W", "W", "W", "P", "P", "P", "P", "P", "P", "P", "P", "W", "W", "W", "W", "P", "P", "P", "P", "P", "P", "P", "P", "W", "W", "W", "W", "P", "P", "P", "P", "P", "P", "P", "P", "W", "W", "W", "W", "P", "P", "P", "P"], "cartesian_positions_angstrom": [[5.0, 0.771, -14.971], [2.019, 0.839, -14.956], [3.686, 6.383, -14.727], [0.444, 6.437, -14.618], [5.146, 8.266, -14.447], [2.146, 8.194, -14.357], [0.446, 2.58, -14.314], [3.578, 2.627, -14.314], [3.288, 10.67, -13.082], [3.903, 4.814, -13.088], [0.003, 4.813, -13.042], [2.043, 2.02, -12.51], [1.237, 9.35, -12.455], [3.822, 8.266, -12.472], [5.128, 2.028, -12.484], [5.577, 10.639, -12.196], [3.184, 5.371, -10.447], [0.059, 5.356, -10.432], [3.082, -0.003, -10.342], [1.511, 8.191, -10.295], [1.62, 2.631, -10.251], [4.574, 8.103, -10.203], [4.716, 2.641, -10.196], [6.13, 10.752, -9.977], [1.603, 6.304, -9.885], [4.712, 6.258, -9.794], [3.16, 3.614, -9.733], [0.067, 3.597, -9.725], [1.529, 0.871, -9.593], [3.054, 8.995, -9.577], [6.144, 8.917, -9.559], [4.574, 0.918, -9.51], [1.573, 6.289, -7.871], [4.676, 6.268, -7.836], [3.128, 3.605, -7.802], [0.031, 3.599, -7.797], [1.562, 0.89, -7.716], [3.082, 8.98, -7.717], [6.189, 8.936, -7.691], [4.618, 0.907, -7.666], [3.112, 5.396, -7.235], [0.026, 5.396, -7.235], [1.578, 2.706, -7.187], [1.543, 8.041, -7.164], [4.679, 2.729, -7.17], [4.63, 8.038, -7.161], [6.2, 10.754, -7.146], [3.087, 10.754, -7.091], [0.01, 5.388, -5.305], [1.551, 8.053, -5.268], [-0.002, 0.001, -5.251], [1.562, 2.702, -5.277], [3.108, 5.387, -5.306], [4.648, 8.053, -5.266], [3.098, 10.758, -5.225], [4.667, 2.712, -5.268], [4.664, 6.264, -4.691], [6.207, 8.96, -4.684], [4.659, 0.911, -4.677], [6.222, 3.6, -4.69], [1.558, 6.268, -4.686], [3.1, 8.957, -4.67], [1.545, 0.91, -4.671], [3.11, 3.599, -4.689], [4.659, 6.276, -2.781], [6.212, 8.966, -2.781], [4.659, 0.897, -2.781], [6.212, 3.586, -2.781], [1.553, 6.276, -2.781], [3.106, 8.966, -2.781], [1.553, 0.897, -2.781], [3.106, 3.586, -2.781], [0.0, 5.38, -2.193], [1.553, 8.069, -2.193], [0.0, 0.0, -2.193], [1.553, 2.69, -2.193], [3.106, 5.38, -2.193], [4.659, 8.069, -2.193], [3.106, 10.759, -2.193], [4.659, 2.69, -2.193], [0.0, 5.38, -0.294], [1.553, 8.069, -0.294], [0.0, 0.0, -0.294], [1.553, 2.69, -0.294], [3.106, 5.38, -0.294], [4.659, 8.069, -0.294], [3.106, 10.759, -0.294], [4.659, 2.69, -0.294], [4.659, 6.276, 0.294], [6.212, 8.966, 0.294], [4.659, 0.897, 0.294], [6.212, 3.586, 0.294], [1.553, 6.276, 0.294], [3.106, 8.966, 0.294], [1.553, 0.897, 0.294], [3.106, 3.586, 0.294], [4.659, 6.276, 2.193], [6.212, 8.966, 2.193], [4.659, 0.897, 2.193], [6.212, 3.586, 2.193], [1.553, 6.276, 2.193], [3.106, 8.966, 2.193], [1.553, 0.897, 2.193], [3.106, 3.586, 2.193], [0.0, 5.38, 2.781], [1.553, 8.069, 2.781], [0.0, 0.0, 2.781], [1.553, 2.69, 2.781], [3.106, 5.38, 2.781], [4.659, 8.069, 2.781], [3.106, 10.759, 2.781], [4.659, 2.69, 2.781], [-0.013, 5.379, 4.684], [1.56, 8.073, 4.68], [0.013, -0.001, 4.684], [1.545, 2.693, 4.68], [3.093, 5.379, 4.684], [4.666, 8.072, 4.68], [3.119, 10.759, 4.684], [4.651, 2.693, 4.68], [4.644, 6.281, 5.265], [6.223, 8.965, 5.276], [4.674, 0.902, 5.265], [6.201, 3.586, 5.276], [1.538, 6.281, 5.265], [3.117, 8.965, 5.276], [1.568, 0.902, 5.265], [3.095, 3.586, 5.276], [1.518, 6.292, 7.161], [4.624, 6.292, 7.161], [1.587, 0.912, 7.161], [4.693, 0.912, 7.161], [3.068, 3.576, 7.184], [6.174, 3.576, 7.184], [3.144, 8.955, 7.184], [0.038, 8.955, 7.184], [3.152, 0.004, 7.736], [3.06, 5.384, 7.737], [0.046, 0.004, 7.736], [6.166, 5.384, 7.736], [1.595, 8.067, 7.789], [1.51, 2.688, 7.789], [4.616, 2.688, 7.789], [4.701, 8.067, 7.788], [3.247, 10.725, 9.61], [2.963, 5.346, 9.611], [0.142, 10.726, 9.61], [6.069, 5.346, 9.611], [1.468, 2.752, 9.729], [1.637, 8.132, 9.729], [4.574, 2.752, 9.729], [4.743, 8.131, 9.729], [1.709, 0.917, 10.184], [4.814, 0.917, 10.184], [1.396, 6.296, 10.187], [4.503, 6.296, 10.185], [2.994, 3.617, 10.259], [6.1, 3.617, 10.259], [3.217, 8.996, 10.257], [0.111, 8.997, 10.258], [1.931, 0.439, 11.848], [5.036, 0.439, 11.847], [4.28, 5.819, 11.85], [1.173, 5.819, 11.851], [3.568, 9.535, 12.541], [0.464, 9.538, 12.541], [2.64, 4.155, 12.541], [5.746, 4.155, 12.541], [3.966, 7.291, 13.368], [0.857, 7.293, 13.368], [2.244, 1.91, 13.37], [5.348, 1.911, 13.365], [5.237, 9.686, 14.36], [2.133, 9.685, 14.364], [4.078, 4.303, 14.362], [0.971, 4.303, 14.362], [5.547, 6.099, 14.975], [2.44, 6.097, 14.975], [0.664, 0.721, 14.975], [3.768, 0.722, 14.974], [3.896, 2.949, 16.005], [0.789, 2.947, 16.005], [5.418, 8.326, 15.997], [2.313, 8.322, 16.001], [3.939, 5.89, 16.89], [0.83, 5.89, 16.892], [5.376, 0.517, 16.889], [2.272, 0.52, 16.893], [3.84, 9.496, 17.537], [0.735, 9.498, 17.536], [5.474, 4.11, 17.554], [2.368, 4.111, 17.551], [3.89, 7.262, 18.536], [0.78, 7.266, 18.534], [5.426, 1.887, 18.541], [2.32, 1.894, 18.545], [3.894, 4.331, 19.468], [0.789, 4.333, 19.476], [5.416, 9.744, 19.442], [2.311, 9.75, 19.447], [3.866, 0.757, 20.087], [0.76, 0.759, 20.098], [5.449, 6.106, 20.088], [2.336, 6.104, 20.075], [3.888, 2.992, 21.156], [0.79, 2.993, 21.162], [5.44, 8.34, 21.047], [2.311, 8.339, 21.044], [3.878, 5.836, 21.981], [0.8, 5.867, 22.036], [5.423, 0.531, 22.0], [2.311, 0.539, 22.028], [3.861, 9.525, 22.521], [0.769, 9.507, 22.582], [5.457, 4.109, 22.737], [2.339, 4.089, 22.762], [3.893, 7.28, 23.521], [0.871, 7.325, 23.597], [5.432, 1.864, 23.668], [2.31, 1.89, 23.73]]}}], "run_times": ["structure search with the learned potential PET-MAD (220 atoms): 745 s on 16 vCPUs (AMD EPYC).", "r²SCAN relaxation in our DFT code (220 atoms): 309 s on 16 vCPUs (Intel Xeon).", "r²SCAN single point in our DFT code (220 atoms): 1,135 s on 16 vCPUs (Intel Xeon)."]}